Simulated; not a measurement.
{"formula": "BaV8O16", "space_group": "P-1", "property": "relaxed structure and formation energy", "method": {"name": "r²SCAN+U (U = 1 eV on V)", "program": "dft", "known_error": "On oxides and halides with a U in our tests, it missed measured formation enthalpies by 0.03 eV per atom and volumes by 1% on average. Its competing phases and elements may have used any of our builds. Put on one zero, their energies agreed within 0.13 meV per atom in nine of ten, but about one magnetic run in fifty ended in another state."}, "notes": ["A learned potential took the relaxation's first steps, and DFT finished it. No distortion of lower symmetry was looked for, except any that an order of spins or orbitals brings, so the crystal may be unstable against one.", "The hull is built from a list of measured and predicted phases of these elements, in the same method. Most of those were relaxed by a learned potential and then loosely by DFT, which in a few left the potential's cell as it was.", "The energies of the metals with a U, and of O₂, F₂ and Cl₂, each have a shift that is fitted to measured formation enthalpies.", "A label such as V1 counts that element's sites, in the structure's order.", "The formation energy is relative to bcc Ba, V's fitted energy and O₂'s fitted energy.", "In our tests on oxides, the gap in r²SCAN with a U missed measured ones by 0.5 eV on average, and was about as often too wide as too narrow.", "r²SCAN+U can choose the wrong magnetic order, or give one to a crystal that really has none."], "caution": "Some of these results are doubtful; see the notes after them.", "values": {"formation_energy_eV_per_atom": -2.597, "energy_above_hull_meV_per_atom": 5, "band_gap_eV": 0.23, "density_g_per_cm3": 4.57, "volume_Å3_per_atom": 11.65, "magnetic_order": "ferromagnetic", "kind_of_order_is_decided_in_this_method": false, "net_moment_μB_per_formula_unit": 10.0, "dimensions_of_bonding": 3, "is_polar": false, "nearest_neighbours_Å": {"V–O": 1.81, "Ba–O": 2.85}, "neighbours": {"Ba": "12 O at 2.85 to 3.26 Å", "V1, V2 and V3": "6 O at 1.81 to 2.06 Å [VO₆ octahedron, uneven bonds, angles 80 to 104°]", "V4": "6 O at 1.92 to 2.06 Å [VO₆ octahedron, angles 80 to 100°]", "O1, O3 and O7": "3 V at 1.88 to 2.01 Å and 1 Ba at 2.96 to 3.26 Å", "O2, O4 and O5": "3 V at 1.84 to 2.06 Å and 1 Ba at 2.85 to 2.92 Å", "O6 and O8": "3 V at 1.81 to 2.04 Å"}, "shortest_distances_of_other_pairs_Å": {"V–V": 2.92, "Ba–V": 3.65}, "lowest_mixture_of_other_formulas": [{"formula": "V5O9", "space_group": "P1", "share_of_atoms": 0.56, "formation_energy_eV_per_atom": -2.499, "structure_is_from": "the Materials Project"}, {"formula": "Ba2V3O9", "space_group": "Cc", "share_of_atoms": 0.28, "formation_energy_eV_per_atom": -2.856, "structure_is_by_analogy": true}, {"formula": "V3O5", "space_group": "P-1", "share_of_atoms": 0.16, "formation_energy_eV_per_atom": -2.519}], "energy_above_that_mixture_meV_per_atom": 5}, "structure": {"cell": {"a": 6.013, "b": 7.064, "c": 7.16, "alpha": 87.21, "beta": 78.24, "gamma": 77.89}, "sites": [["Ba", "1a", 0, 0, 0], ["V", "2i", 0.0842, 0.5023, 0.1793], ["V", "2i", 0.1723, 0.8154, 0.5004], ["V", "2i", 0.3361, 0.1856, 0.4885], ["V", "2i", 0.4204, 0.488, 0.8208], ["O", "2i", 0.0228, 0.2958, 0.6354], ["O", "2i", 0.1454, 0.0408, 0.3585], ["O", "2i", 0.161, 0.6369, 0.7042], ["O", "2i", 0.1613, 0.3538, 0.9615], ["O", "2i", 0.3217, 0.6439, 0.0523], ["O", "2i", 0.3265, 0.3671, 0.301], ["O", "2i", 0.3481, 0.9556, 0.6388], ["O", "2i", 0.4794, 0.7011, 0.3797]], "relaxed_in": "r²SCAN+U (U = 1 eV on V)", "before_relaxation": {"source": "a calculated one from the Alexandria database", "space_group": "P-1", "cell": {"a": 6.021, "b": 7.266, "c": 7.365, "alpha": 85.97, "beta": 77.14, "gamma": 78.52}, "sites": [["Ba", "1a", 0, 0, 0], ["V", "2i", 0.0725, 0.5169, 0.1792], ["V", "2i", 0.1689, 0.8187, 0.5026], ["V", "2i", 0.3358, 0.1854, 0.4837], ["V", "2i", 0.423, 0.4804, 0.8149], ["O", "2i", 0.0215, 0.2863, 0.6311], ["O", "2i", 0.1491, 0.0442, 0.3565], ["O", "2i", 0.1521, 0.6294, 0.6985], ["O", "2i", 0.1601, 0.3498, 0.9562], ["O", "2i", 0.3111, 0.64, 0.0463], ["O", "2i", 0.3269, 0.3726, 0.3042], ["O", "2i", 0.3448, 0.9529, 0.6391], ["O", "2i", 0.4794, 0.7098, 0.3775]]}}, "notes_on_the_results": {"notes": ["Through its 12 O, Ba shares faces with 4 V, edges with 8 V, and corners with 8 V. Through their 6 O, V1 and V2 each share a face with 1 Ba, edges with 1 Ba and 4 V, and corners with 4 V (V–O–V 126 to 133°). Through their 6 O, V3 and V4 each share edges with 1 Ba and 4 V, and corners with 2 Ba and 4 V (V–O–V 128 to 133°).", "The Ba₂V₃O₉ in the mixture lies 5 meV per atom below a measured form, which is in space group P2_1 (COD 2002782).", "Another structure of this formula, one from the Materials Project in space group P-1 too but with its atoms arranged differently, lies 7 meV per atom above the crystal.", "The magnetic order is undecided, since the lowest states are too close to rank with confidence.", "The gap depends on the order: in r²SCAN+U and on the same k-points, another state, with opposed spins and no net moment, has a gap that is 0.25 eV wider.", "Occupations of the d shells' natural orbitals, out of 1 for each spin, with U = 1 eV on V: V1, majority 0.97, 0.38, 0.31, 0.26, 0.22 and minority 0.31, 0.28, 0.17, 0.16, 0.10; V2, majority 0.97, 0.38, 0.30, 0.26, 0.24 and minority 0.31, 0.28, 0.17, 0.16, 0.09; V3, majority 0.98, 0.38, 0.30, 0.28, 0.24 and minority 0.31, 0.27, 0.17, 0.15, 0.09; V4, majority 0.97, 0.87, 0.31, 0.23, 0.16 and minority 0.24, 0.21, 0.11, 0.08, 0.07.", "The electrons with a U may settle in several states, and this is the lowest that a search found in this cell.", "Whether the band gap is direct is left open, since the calculated cell is nearly 2 copies of a smaller one, whose bands it folds together."]}, "run_times": {"relaxation_and_ground_state": ["The learned potential PET-OMat, first guess at the structure, which DFT may not use (25 atoms): 10 s on 4 vCPUs (AMD EPYC).", "r²SCAN+U single point, 59 runs: from 8 s (25 atoms, 3×3×3 k-mesh, spin-polarised, light settings) to 73 s (50 atoms, 72 k-points, spin-polarised) on 16 vCPUs, summing to 27 min.", "r²SCAN+U search for the lowest filling of the orbitals, 2 runs (25 atoms, 12 k-points, spin-polarised, light settings): 26 s to 2.8 min each on 4 vCPUs (AMD EPYC).", "r²SCAN+U relaxation, 4 runs (spin-polarised): from 55 s (25 atoms, 72 k-points, 9 steps) to 2.3 min (50 atoms, 36 k-points, 10 steps) on 16 vCPUs (AMD EPYC), summing to 5.4 min.", "r²SCAN+U single point with band energies, 2 runs (25 atoms, 144 k-points, spin-polarised): 38 s (bands at 51 k-points) and 48 s (bands at 251 k-points) on 16 vCPUs (AMD EPYC).", "Together these used 9.2 vCPU-hours."]}}